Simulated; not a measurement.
{"material": "amorphous SiO₂/largely crystalline HfO₂ with an oxide layer of 75% Ce and 25% Sc", "family": "dipole layers between amorphous silica and largely crystalline hafnia", "design": {"dopant": "Ce", "codopant": "Sc", "share": 25}, "added_cations_1e14_per_cm2": {"Ce": 5.44, "Sc": 1.81}, "method": "Learned potentials made this structure. NEP89 quenched the two films, and PET-MAD relaxed them, and then, with every mass set to 25 u, melted the middle of the stack at 5000 K, held it at 3200 K for 4.5 ps, cooled it to 1400 K in 9 ps and then to 100 K, and relaxed it. r²SCAN at 500 eV (PAW, Γ point, dipole correction) then relaxed it for up to 12 steps, towards 0.12 eV/Å. Atoms tagged 0 stayed where the potentials put them, and those tagged 2 moved as one body. The undoped stacks' and crystalline oxides' values were calculated beforehand in the DFT code, with the same PAW files. A threshold shift is the vacuum step of a blank, which is the same stack with a layer of HfO₂, less this stack's.", "check_against_measurements": "This method missed its check: for six elements, differences between mean shifts were 0.32 V off, where 0.25 was allowed and predicting no change gives 0.44. That supports a large change's direction, and not its size. The other quantities are unchecked. No measured shift was compared for Ce. Measured with Sc alone, in other stacks: −0.05 V for a whole film of its oxide, with fixed charge taken out (Adachi et al., ECS Transactions 11(4), 157, 2007).", "limits": "There is no silicon channel, gate metal or fixed charge, and the layer was put at the interface by hand. The potentials have no explicit long-range electrostatics. PET-MAD's energies favour large dipoles more than r²SCAN's do, so it probably exaggerates differences between layers. The slab's free faces can set its gap. The melt's height is fixed by an assumed volume for each oxide, which the added thickness mostly repeats.", "note": "This is one small glass. Its step scatters from glass to glass by 0.6 to 1.2 V, depending on the layer, so only the mean of many is a prediction. A state's shares are as the DFT code divides it among the atoms, and another division would give other shares.", "zero_of_the_shifts": "The blank only adds HfO₂ to HfO₂, which should shift nothing, yet its vacuum step lies 0.26 ± 0.05 V from that of the stack with no layer, for an unknown cause. So the zero of these shifts is unsure by about that much, and those from the blank were mostly more negative than the measured ones.", "threshold_shift_of_all_cells_V": {"mean": -0.376, "standard_error": 0.057, "cells": 125, "mean_from_the_stack_with_no_layer": -0.111}, "r2SCAN": {"vacuum_step_hafnia_less_silica_eV": -0.307, "slab_gap_eV": 0.442, "highest_filled_state_shares": {"O": 0.96, "Si": 0.0, "Hf": 0.04, "Ce": 0.0, "Sc": 0.0}, "lowest_empty_state_shares": {"O": 0.04, "Si": 0.0, "Hf": 0.0, "Ce": 0.96, "Sc": 0.0}, "threshold_shift_V": -0.643, "largest_force_left_eV_per_angstrom": 0.062, "dopants": {"Ce": {"effective_coordination_number": 4.7, "oxygen_bond_angstrom": 2.21, "share_of_its_oxygens_on_Si": 0.33, "share_of_its_oxygens_on_Hf": 0.7}, "Sc": {"effective_coordination_number": 4.82, "oxygen_bond_angstrom": 2.082, "share_of_its_oxygens_on_Si": 0.36, "share_of_its_oxygens_on_Hf": 0.73}}, "Si_O_Si_bridges": 42, "oxygens_on_one_Si": 12, "O_O_bonds": 0}, "structure_from_the_learned_potentials": {"cell_angstrom": [10.5, 10.5, 29.0], "elements": "O O O O Si O O Si O O O Si O O Si O O Si O O O O O O O O O O Si O Si O Si O O Si O Si O O O O Si O Si O O Si O O Si Si Si O O Si O O O O O Si Si O Si Si O Si Si Si O O O O O O O O O O Hf Hf Hf Hf Hf O Hf O O Hf Hf O O O O O O O O Hf O O O Hf Hf O Hf O O Hf Hf O Hf O O Hf O O O O O O Hf O O Hf Hf Hf O O Hf Hf Hf O Hf O O O O O O O O O O O O O O Ce O Ce Sc O O O O Ce O O O Ce Ce O Sc Ce O", "tags": "01000010101100001000110010110110011101110110101010101000111111100011011021212121222121112212122222112212122111122221211112211211211122221111122111111111111111111111111", "positions_angstrom": [[1.927, 1.31, 7.679], [2.788, 0.59, 11.347], [3.949, 4.829, 5.908], [0.362, 1.265, 5.558], [1.901, 1.433, 6.046], [4.692, 8.739, 5.424], [2.46, 2.642, 19.399], [2.369, 4.428, 6.038], [1.068, 2.47, 9.791], [0.579, 6.617, 7.482], [7.836, 0.659, 11.986], [3.718, 5.064, 13.866], [9.398, 4.539, 7.259], [5.057, 4.369, 8.109], [8.849, 8.543, 6.104], [2.846, 0.21, 5.532], [9.124, 2.384, 10.449], [0.757, 1.27, 8.796], [10.086, 7.746, 5.382], [2.122, 8.178, 5.903], [5.052, 9.932, 12.259], [4.579, 2.4, 17.084], [7.41, 8.107, 5.471], [7.438, 3.297, 8.484], [6.139, 3.935, 10.733], [5.612, 6.641, 6.718], [4.849, 7.821, 9.452], [10.478, 0.515, 11.65], [5.364, 5.053, 6.678], [9.315, 8.578, 12.636], [5.43, 3.293, 12.032], [6.166, 9.104, 7.542], [8.04, 3.655, 7.007], [4.842, 1.96, 11.37], [9.756, 7.715, 10.137], [8.712, 8.629, 9.274], [9.86, 1.13, 7.991], [9.006, 0.808, 10.929], [4.15, 4.238, 12.496], [10.442, 4.747, 9.584], [2.357, 2.89, 5.484], [8.831, 10.193, 9.727], [9.557, 7.278, 11.695], [6.804, 4.389, 6.197], [10.444, 3.388, 10.544], [1.598, 4.3, 7.494], [8.211, 6.402, 11.994], [5.981, 8.136, 6.234], [0.753, 9.274, 18.925], [1.528, 5.65, 5.283], [4.447, 0.44, 11.151], [9.491, 1.085, 6.404], [6.328, 4.288, 9.181], [8.904, 10.156, 5.952], [3.611, 9.394, 7.73], [0.962, 7.053, 5.964], [1.643, 2.799, 15.412], [1.101, 10.318, 9.538], [7.275, 8.27, 9.953], [1.563, 9.055, 12.178], [6.769, 5.857, 9.283], [6.88, 6.712, 12.889], [6.162, 7.115, 10.104], [8.875, 8.168, 7.678], [4.966, 9.235, 8.621], [0.256, 5.11, 7.997], [5.761, 6.755, 11.654], [0.718, 6.012, 13.693], [3.306, 9.262, 6.13], [1.357, 10.284, 11.137], [4.941, 10.469, 9.669], [8.444, 2.309, 6.184], [2.517, 6.579, 23.655], [6.582, 0.695, 14.935], [2.513, 1.33, 23.658], [3.774, 1.547, 13.996], [6.015, 9.019, 23.713], [6.91, 5.875, 17.402], [4.262, 1.369, 21.703], [9.002, 9.89, 14.784], [9.516, 5.208, 22.183], [4.265, 2.622, 23.288], [0.766, 7.871, 23.285], [8.026, 1.904, 19.635], [7.764, 7.872, 23.285], [1.143, 7.451, 14.328], [0.52, 7.399, 19.561], [2.558, 0.11, 20.122], [7.764, 1.372, 21.703], [0.765, 2.621, 23.286], [0.932, 4.026, 19.484], [2.516, 9.02, 23.717], [2.085, 5.083, 13.677], [0.767, 4.093, 21.897], [0.761, 1.37, 21.701], [2.516, 3.771, 23.715], [9.514, 6.576, 23.655], [7.762, 6.621, 21.7], [9.78, 0.741, 17.439], [0.262, 9.267, 13.949], [6.013, 6.578, 23.655], [9.515, 3.767, 23.708], [5.83, 2.545, 19.506], [2.518, 10.458, 22.188], [6.134, 9.422, 18.532], [6.015, 1.329, 23.658], [6.015, 5.208, 22.184], [7.102, 9.047, 16.7], [9.807, 5.373, 20.075], [5.265, 2.244, 15.146], [8.117, 0.4, 16.343], [7.765, 9.345, 21.897], [6.015, 10.458, 22.188], [9.516, 9.016, 23.709], [6.016, 3.77, 23.712], [7.87, 6.109, 19.294], [4.263, 6.619, 21.698], [9.352, 0.247, 20.131], [2.368, 5.39, 20.138], [6.553, 7.733, 19.465], [5.959, 5.245, 19.975], [4.265, 4.093, 21.898], [4.265, 7.87, 23.285], [6.896, 5.677, 14.133], [7.893, 3.848, 18.808], [7.766, 2.622, 23.286], [6.025, 3.858, 17.972], [0.687, 0.79, 19.381], [4.265, 9.343, 21.899], [9.197, 2.076, 15.29], [0.609, 1.153, 15.986], [4.145, 1.373, 19.518], [9.517, 10.458, 22.186], [0.769, 9.344, 21.899], [2.516, 5.207, 22.185], [7.765, 4.094, 21.896], [5.853, 0.054, 20.166], [4.262, 4.944, 17.81], [9.307, 7.359, 18.665], [2.199, 7.308, 18.45], [0.98, 0.71, 13.961], [9.515, 1.326, 23.658], [0.764, 6.619, 21.701], [1.22, 4.456, 17.656], [10.012, 5.23, 14.435], [4.047, 4.089, 15.104], [6.813, 3.352, 16.085], [4.278, 6.541, 14.092], [7.262, 0.756, 18.131], [2.04, 2.466, 13.292], [4.365, 10.388, 18.115], [6.012, 7.234, 15.986], [2.839, 3.602, 16.948], [0.37, 3.527, 12.082], [6.314, 3.05, 13.358], [6.604, 8.12, 13.691], [0.305, 6.366, 12.147], [8.349, 3.857, 14.581], [1.088, 9.613, 15.842], [4.019, 9.017, 15.286], [1.863, 0.952, 17.556], [2.574, 9.257, 17.454], [3.706, 8.614, 13.45], [4.746, 7.917, 17.612], [7.375, 9.986, 13.444], [4.248, 6.451, 19.343], [10.048, 2.554, 19.498]]}, "structure_after_r2SCAN": {"cell_angstrom": [10.5, 10.5, 29.0], "elements": "O O O O Si O O Si O O O Si O O Si O O Si O O O O O O O O O O Si O Si O Si O O Si O Si O O O O Si O Si O O Si O O Si Si Si O O Si O O O O O Si Si O Si Si O Si Si Si O O O O O O O O O O Hf Hf Hf Hf Hf O Hf O O Hf Hf O O O O O O O O Hf O O O Hf Hf O Hf O O Hf Hf O Hf O O Hf O O O O O O Hf O O Hf Hf Hf O O Hf Hf Hf O Hf O O O O O O O O O O O O O O Ce O Ce Sc O O O O Ce O O O Ce Ce O Sc Ce O", "tags": "01000010101100001000110010110110011101110110101010101000111111100011011021212121222121112212122222112212122111122221211112211211211122221111122111111111111111111111111", "positions_angstrom": [[1.927, 1.31, 7.679], [2.774, 0.561, 11.312], [3.949, 4.829, 5.908], [0.362, 1.265, 5.558], [1.901, 1.433, 6.046], [4.692, 8.739, 5.424], [2.557, 2.988, 19.046], [2.369, 4.428, 6.038], [1.098, 2.442, 9.816], [0.579, 6.617, 7.482], [7.775, 0.678, 11.918], [3.677, 5.096, 13.804], [9.398, 4.539, 7.259], [5.057, 4.369, 8.109], [8.849, 8.543, 6.104], [2.846, 0.21, 5.532], [9.154, 2.341, 10.421], [0.757, 1.27, 8.796], [10.086, 7.746, 5.382], [2.122, 8.178, 5.903], [5.022, 9.947, 12.258], [4.487, 2.488, 17.074], [7.41, 8.107, 5.471], [7.438, 3.297, 8.484], [6.141, 3.93, 10.721], [5.612, 6.641, 6.718], [4.824, 7.818, 9.439], [10.429, 0.402, 11.633], [5.364, 5.053, 6.678], [9.297, 8.51, 12.526], [5.4, 3.315, 12.01], [6.166, 9.104, 7.542], [8.04, 3.655, 7.007], [4.786, 1.984, 11.368], [9.721, 7.633, 10.066], [8.692, 8.604, 9.26], [9.86, 1.13, 7.991], [8.975, 0.773, 10.893], [4.124, 4.292, 12.427], [10.452, 4.717, 9.575], [2.357, 2.89, 5.484], [8.817, 10.166, 9.692], [9.524, 7.201, 11.62], [6.804, 4.389, 6.197], [10.455, 3.365, 10.534], [1.598, 4.3, 7.494], [8.175, 6.332, 11.945], [5.981, 8.136, 6.234], [0.755, 9.114, 18.905], [1.528, 5.65, 5.283], [4.425, 0.459, 11.135], [9.491, 1.085, 6.404], [6.33, 4.29, 9.172], [8.904, 10.156, 5.952], [3.611, 9.394, 7.73], [0.962, 7.053, 5.964], [1.566, 2.851, 15.423], [1.081, 10.299, 9.498], [7.251, 8.273, 9.947], [1.573, 9.026, 12.093], [6.763, 5.861, 9.267], [6.865, 6.712, 12.844], [6.142, 7.112, 10.082], [8.875, 8.168, 7.678], [4.966, 9.235, 8.621], [0.256, 5.11, 7.997], [5.732, 6.763, 11.631], [0.661, 6.034, 13.635], [3.306, 9.262, 6.13], [1.345, 10.273, 11.082], [4.945, 10.471, 9.672], [8.444, 2.309, 6.184], [2.355, 6.752, 23.499], [6.508, 0.763, 14.879], [2.35, 1.502, 23.502], [3.732, 1.507, 13.994], [5.852, 9.192, 23.557], [6.841, 5.947, 17.254], [4.1, 1.542, 21.547], [8.929, 9.983, 14.584], [9.353, 5.38, 22.027], [4.103, 2.795, 23.131], [0.604, 8.044, 23.129], [7.866, 2.013, 19.508], [7.601, 8.044, 23.129], [1.061, 7.5, 14.215], [0.517, 7.163, 19.261], [2.397, 0.358, 19.949], [7.602, 1.544, 21.546], [0.603, 2.794, 23.13], [0.785, 3.984, 19.393], [2.353, 9.192, 23.561], [2.047, 5.131, 13.626], [0.604, 4.266, 21.741], [0.599, 1.543, 21.545], [2.353, 3.943, 23.559], [9.351, 6.748, 23.499], [7.6, 6.794, 21.544], [9.759, 0.41, 17.295], [0.166, 9.347, 13.784], [5.851, 6.751, 23.499], [9.353, 3.94, 23.552], [5.75, 2.655, 19.425], [2.355, 10.63, 22.032], [6.055, 9.533, 18.402], [5.852, 1.502, 23.502], [5.852, 5.381, 22.028], [7.037, 9.076, 16.577], [9.681, 5.42, 19.939], [5.172, 2.28, 15.151], [8.064, 0.355, 16.251], [7.602, 9.517, 21.741], [5.853, 10.631, 22.032], [9.353, 9.188, 23.552], [5.853, 3.942, 23.556], [7.812, 6.221, 19.148], [4.1, 6.792, 21.542], [9.112, 0.297, 19.962], [2.109, 5.622, 19.954], [6.525, 7.85, 19.291], [5.818, 5.359, 19.779], [4.102, 4.265, 21.742], [4.102, 8.043, 23.129], [6.833, 5.681, 14.093], [7.798, 3.962, 18.687], [7.603, 2.795, 23.13], [5.908, 3.98, 17.922], [0.443, 0.6, 19.179], [4.103, 9.515, 21.742], [9.131, 2.132, 15.402], [0.527, 1.172, 15.886], [4.024, 1.488, 19.314], [9.354, 10.63, 22.03], [0.606, 9.517, 21.743], [2.353, 5.38, 22.029], [7.602, 4.267, 21.74], [5.722, 0.182, 19.991], [4.183, 5.106, 17.593], [9.27, 7.301, 18.367], [2.199, 7.305, 18.067], [0.888, 0.836, 13.853], [9.353, 1.498, 23.502], [0.602, 6.791, 21.545], [1.023, 4.655, 17.624], [9.963, 5.256, 14.394], [3.964, 4.075, 15.003], [6.706, 3.456, 16.024], [4.218, 6.581, 14.042], [7.175, 0.879, 17.962], [2.037, 2.557, 13.314], [4.273, 10.466, 17.941], [5.93, 7.263, 15.906], [2.694, 3.728, 17.007], [0.366, 3.504, 12.07], [6.264, 3.07, 13.341], [6.624, 8.118, 13.643], [0.281, 6.301, 12.066], [8.262, 3.905, 14.619], [1.138, 9.669, 15.603], [4.047, 9.034, 15.162], [1.736, 0.96, 17.474], [2.537, 9.276, 17.264], [3.587, 8.629, 13.366], [4.691, 8.024, 17.506], [7.189, 10.058, 13.369], [4.113, 6.551, 19.19], [9.956, 2.512, 19.151]]}, "run_times": ["melt and quench of 2 cells with the learned potential PET-MAD, 64 runs (167 atoms): 2,553 to 7,236 s each on 4 vCPUs (AMD EPYC, Intel Xeon).", "r²SCAN relaxation, 128 runs (167 atoms): 514 to 8,829 s each on 16 vCPUs (AMD EPYC, Intel Xeon).", "HSE06 single point, 4 runs (167 atoms): 463 to 1,348 s each on 16 vCPUs (AMD EPYC, Intel Xeon)."]}